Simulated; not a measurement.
{"property": "XPS core-level shifts at a defect", "host": "wurtzite BeO", "formula": "BeO", "space_group": "P6_3mc", "defect": "F on a site of O next to a vacancy of Be", "symbol": "F_O–v_Be(-1)", "charge": -1, "series": ["Core-level shifts of F in wurtzite BeO", "Core-level shifts of the host's atoms around a guest on a site of O next to a vacancy of Be in wurtzite BeO"], "method": "Every value is calculated by DFT, and not measured, in the plane-wave PAW program VASP 6.6.1. The cell has 224 sites, on a lattice from r²SCAN in our DFT code, with one mean-value k-point, a cutoff of 410 eV and the PAW files Be_GW, F and O. The start is the lowest state of this charge in an earlier search of many sites, shapes and spins, in r²SCAN and HSE06. Its relaxation is in the meta-GGA r²SCAN, as a closed shell. That state's bonds, charges and core levels are used to choose at most three atoms, within 5.5 Å of the defect. On that structure, r²SCAN, the screened hybrid HSE06 and the GGA PBEsol give each one's binding energy as the difference of two total energies (ΔSCF), without and with a whole core hole. Its electron leaves the cell, the valence electrons relax, and the atoms and the other core electrons are held. The hole has no spin, and there is no spin–orbit coupling. Such an energy holds a constant of the PAW file, so only its shift is given, from a reference in the same supercell. Our own code aligns each cell with the perfect one by its far atoms' core levels, and takes out the potential of a charged defect's images, as Kumagai and Oba's point charges (Phys. Rev. B 89, 195205) in the crystal's calculated static permittivity. Bader charges are from critic2, with the smooth valence density summed in the whole density's basins, so they can differ from all-electron ones. The warm-ups start from neutral atoms' density, which in a charged cell draws a harmless warning from VASP's mixer (BRMIX).", "definitions": "A positive shift is to a higher binding energy. It's that between two peaks of one sample, with one Fermi level, in the limit of few defects. A defect that moves the Fermi level also moves all the peaks together, which isn't counted. A charged defect's own potential is counted, with no screening by free carriers or by a nearby defect of the other sign. The initial-state part is from the Kohn–Sham core level in the ground state, and the screening part is the rest, which is negative where the electrons screen the hole better than at the reference. The final state is the one that an SCF with a closed shell reached, and there are no satellites, widths or intensities. Few atoms lie beside a dilute defect, so a shift doesn't show that its peak could be seen. A small v is a vacancy.", "lab_check": "This method missed its lab check, whose mark was a mean miss of 25%. On 36 shifts of a host's atom with one or two known bonds changed, r²SCAN's mean miss was 0.63 eV, or 56% of the measured shifts' mean size (59% in HSE06 and 52% in PBEsol). Of the 34 that were measured at 0.3 eV or more, it gave 33 the right sign and 1 almost no shift, but it gave the smaller shift of Si–H in silicon the wrong sign. All are lines of O, C, Si, Ge or As, so no metal's line was checked, and none was measured at a lone defect in a bulk crystal. They are of the same bond at a surface, at an interface or in a film, where its strain, screening and charge differ. Our shift was too large in 13 of the 14 where our defect was charged (mostly O–H), and too small in 15 of the 22 where it was neutral. On 6 shifts between two forms of a guest, mostly in heavily doped or implanted samples, r²SCAN's mean miss was 2.55 eV (89%), with every sign right. Most of that miss is from two shifts in SiO₂ between forms of opposite charge, which it made about 2.5 times too large.", "known_error": "In our tests in r²SCAN, a cell about twice as large moved 35 shifts at 16 charged defects by a mean 0.02 eV (1.5% of their mean size) and at most 0.08, and 12 shifts at 6 neutral ones by a mean 0.04 eV (6%) and at most 0.15, at a deep defect in silicon. A cutoff of 600 eV with harder PAW files for the light elements moved 20 shifts by a mean 0.01 eV (0.7%). Like atoms' core levels in the perfect cells differ by up to 0.04 eV, and mostly by under 0.01, so a shift of under 0.1 eV means little. Searching 61 defects again, with three times the random moves, found a lower state at 7 of their 183 stable charges (4%).", "notes": ["For Be 1s, r²SCAN's initial-state shifts are rough, and so are its screening parts. The whole shifts aren't affected."], "lines": [{"line": "F 1s", "atom": "F1", "which": "the defect's own F", "neighbours_in_r²SCAN": "3 Be at 1.68 to 1.70 Å", "Bader_charge_in_r²SCAN_e": -0.93, "against": "the line of F_O(+1) in the same crystal", "shift_eV": {"r²SCAN": -1.56, "HSE06": -1.54, "PBEsol": -1.52}, "agreement_between_methods": "The three methods agree on the sign. They span 0.04 eV, or 3% of their mean size.", "parts_in_r²SCAN_eV": {"initial_state": -1.86, "screening": 0.3}, "alignment_and_images_included_in_r²SCAN_eV": -1.04, "reference_sites_in_r²SCAN": [{"neighbours": "4 Be at 1.80 to 1.89 Å", "Bader_charge_e": -0.95}]}, {"line": "Be 1s", "atom": "Be2", "which": "the Be whose bonds the defect changes most, or one of several such, which is on or near a site of its own, 1.7 Å from the nearest part of the defect", "neighbours_in_r²SCAN": "3 O at 1.60 to 1.63 Å and 1 F at 1.68 Å", "Bader_charge_in_r²SCAN_e": 1.73, "against": "the line of Be in the perfect crystal", "shift_eV": {"r²SCAN": 0.27, "HSE06": 0.28, "PBEsol": 0.25}, "agreement_between_methods": "The three methods agree on the sign. They span 0.03 eV, or 11% of their mean size.", "alignment_and_images_included_in_r²SCAN_eV": -0.53, "reference_sites_in_r²SCAN": [{"neighbours": "4 O at 1.64 to 1.65 Å", "Bader_charge_e": 1.72}]}, {"line": "O 1s", "atom": "O5", "which": "the O whose bonds the defect changes most, or one of several such, which is on or near a site of its own, 1.8 Å from the nearest part of the defect", "neighbours_in_r²SCAN": "3 Be at 1.54 to 1.55 Å", "Bader_charge_in_r²SCAN_e": -1.68, "against": "the line of O in the perfect crystal", "shift_eV": {"r²SCAN": -2.2, "HSE06": -2.23, "PBEsol": -2.16}, "agreement_between_methods": "The three methods agree on the sign. They span 0.07 eV, or 3% of their mean size.", "parts_in_r²SCAN_eV": {"initial_state": -2.29, "screening": 0.09}, "alignment_and_images_included_in_r²SCAN_eV": -0.53, "reference_sites_in_r²SCAN": [{"neighbours": "4 Be at 1.64 to 1.65 Å", "Bader_charge_e": -1.72}]}], "structure_in_r²SCAN": {"shape": "One F lies on a 4-fold site of O, with 3 Be at 1.68 to 1.70 Å. A 4-fold site of Be is empty, 1.82 Å from the F.", "largest_force_eV_per_Å": 0.03, "nearest_and_most_shifted_atoms": {"columns": "atom, x, y and z (Å from the defect's middle), Bader charge (e), and initial-state shift (eV; Be 1s, F 1s and O 1s) from its own site in the perfect crystal, or for one of the defect's own atoms from its reference", "rows": ["F1 -0.743 -0.429 -0.296 -0.93 -1.86", "Be2 -2.015 0.479 0.329 +1.73 +0.11", "Be3 -0.593 -1.985 0.329 +1.73 +0.11", "Be4 -0.588 -0.340 -1.989 +1.73 +0.08", "O5 2.219 -0.435 -0.291 -1.68 -2.29", "O6 0.734 2.140 -0.291 -1.68 -2.29", "O7 0.732 0.423 2.110 -1.69 -2.20", "O8 -1.949 -2.686 -0.236 -1.72 -0.23", "O9 -3.301 -0.345 -0.236 -1.72 -0.23", "O10 -0.602 -1.899 -2.426 -1.72 -0.24", "O11 -1.946 0.428 -2.426 -1.72 -0.24", "Be12 0.744 1.938 2.449 +1.72 -1.07", "Be13 2.051 -0.325 2.449 +1.72 -1.07", "Be14 2.099 -0.349 -1.831 +1.72 -1.04", "Be15 0.747 1.993 -1.831 +1.72 -1.04", "Be16 3.386 0.411 0.284 +1.72 -1.11", "Be17 2.049 2.727 0.284 +1.72 -1.11", "Be18 2.102 -1.857 0.290 +1.72 -1.04"]}, "references": {"F_O(+1)": "One F lies on a 4-fold site of O, with 4 Be at 1.80 to 1.89 Å."}, "primitive_cell_Å": ["2.6907 0.0000 0.0000", "-1.3454 2.3303 0.0000", "0.0000 0.0000 4.3706"], "supercell_matrix": [[-3, -5, 1], [-5, -3, -1], [4, 1, -2]], "nearest_image_Å": 12.5}, "run_times": ["r²SCAN relaxation in VASP, with core levels and a triplet's single point, 2 runs (223 to 224 atoms): 678 to 1,146 s each on 16 vCPUs (AMD EPYC).", "r²SCAN relaxation of the perfect cell in VASP, with core levels (224 atoms): 248 s on 16 vCPUs (AMD EPYC).", "r²SCAN single point in VASP, and its Bader charges in critic2, 3 runs (223 to 224 atoms): 207 to 473 s each on 16 vCPUs (AMD EPYC, Intel Xeon).", "r²SCAN single points without a core hole and with each, in VASP, from a semilocal warm-up, 4 runs (223 to 224 atoms): 400 to 668 s each on 16 vCPUs (AMD EPYC).", "HSE06 single point without a core hole, in VASP, from a semilocal warm-up, 3 runs (223 to 224 atoms): 876 to 1,026 s each on 16 vCPUs (Intel Xeon).", "HSE06 single point with a core hole, in VASP, from a semilocal warm-up, 6 runs (223 to 224 atoms): 675 to 1,156 s each on 16 vCPUs (AMD EPYC).", "PBEsol single points without a core hole and with each, in VASP, from a semilocal warm-up, 4 runs (223 to 224 atoms): 211 to 417 s each on 16 vCPUs (AMD EPYC).", "PBEsol single point without a core hole, in VASP, from a semilocal warm-up (224 atoms): 63 s on 16 vCPUs (AMD EPYC)."]}